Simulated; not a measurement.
{"formula": "Na2ZnSiO4", "space_group": "Pc", "property": "Seebeck coefficient against doping and temperature", "of": {"carriers": "holes"}, "method": {"name": "Boltzmann equation at a constant relaxation time, on r²SCAN's bands with spin–orbit coupling", "program": "The DFT code and BoltzTraP2 26.3.1", "known_error": "In our only tests with gaps over 1 eV in r²SCAN, on three oxides and TiCoSb, whose gaps reach 2.2 eV, it fell short of all 14 measured coefficients, typically by a third."}, "notes": ["BoltzTraP2 interpolated the bands from 209 k-points that symmetry leaves distinct, and misses further points near the edges by about 1 meV.", "Each mass is that of one parabolic band with as many holes and the same conductivity or Seebeck coefficient.", "The values without an axis are for grains of all orientations side by side. In so low a symmetry the axes are the conductivity's principal ones, which are found anew at each doping and temperature.", "While one sign of carrier conducts, the coefficient depends on how the relaxation time changes with energy, and not on its length. The second set of values has scattering in proportion to the density of states, which in doped crystals missed measurements by more, nearly always falling short, and sometimes had the wrong sign.", "Doping only moves the Fermi level in the static crystal's bands, which is crude at 10²¹ per cm³. Phonon drag and polarons are left out, and whether the crystal can be so doped or so heated isn't calculated.", "The remaining notes are on the crystal's structure and ground state.", "The gap in r²SCAN is typically 20 to 30% too narrow, by our tests."], "caution": "Some of these results are doubtful; see the notes after them.", "values": {"net_doping_per_cm3": [1e+18, 1e+19, 1e+20, 1e+21], "seebeck_coefficient_microvolt_per_K": {"300 K": [750, 552, 354, 166], "600 K": [823, 625, 427, 231], "900 K": [861, 662, 464, 266]}, "seebeck_coefficient_with_scattering_by_density_of_states_microvolt_per_K": {"300 K": [701, 502, 304, 113], "600 K": [782, 583, 385, 191], "900 K": [832, 634, 436, 240]}, "seebeck_coefficient_by_axis_microvolt_per_K": {"best conducting": {"300 K": [736, 537, 339, 147], "600 K": [801, 603, 405, 207], "900 K": [869, 670, 472, 275]}, "second": {"300 K": [746, 547, 350, 162], "600 K": [827, 628, 430, 237], "900 K": [837, 639, 440, 242]}, "third": {"300 K": [887, 688, 489, 274], "600 K": [880, 682, 483, 277], "900 K": [894, 696, 497, 297]}}, "conductivity_over_relaxation_time_1e18_per_ohm_m_s": {"300 K": [0.0053, 0.053, 0.52, 4.7], "600 K": [0.0034, 0.034, 0.34, 3.1], "900 K": [0.0025, 0.025, 0.24, 2.3]}, "conductivity_over_relaxation_time_by_axis_1e18_per_ohm_m_s": {"best conducting": {"300 K": [0.0084, 0.084, 0.82, 7.0], "600 K": [0.0046, 0.046, 0.46, 4.1], "900 K": [0.003, 0.03, 0.3, 2.9]}, "second": {"300 K": [0.0064, 0.064, 0.63, 5.6], "600 K": [0.004, 0.04, 0.4, 3.7], "900 K": [0.003, 0.03, 0.3, 2.8]}, "third": {"300 K": [0.0011, 0.011, 0.12, 1.4], "600 K": [0.0016, 0.016, 0.16, 1.6], "900 K": [0.0014, 0.014, 0.14, 1.3]}}, "fermi_level_below_the_valence_band_top_eV": {"300 K": [-0.17, -0.11, -0.05, 0.02], "600 K": [-0.4, -0.28, -0.16, -0.04], "900 K": [-0.65, -0.47, -0.29, -0.11]}, "conductivity_mass_in_electron_masses": {"300 K": [5.3, 5.3, 5.4, 6.0], "600 K": [8.3, 8.3, 8.4, 9.0], "900 K": [11, 11, 12, 12]}, "seebeck_mass_in_electron_masses": {"300 K": [7.3, 7.3, 7.3, 7.1], "600 K": [6.4, 6.4, 6.4, 6.2], "900 K": [5.7, 5.7, 5.7, 5.6]}, "highest_power_factor_over_relaxation_time_1e10_W_per_m_K2_s": {"300 K": 13, "600 K": 17, "900 K": 16}, "doping_at_that_power_factor_per_cm3": {"300 K": 9e+20, "600 K": 1e+21, "900 K": 1e+21}, "seebeck_coefficient_at_that_power_factor_microvolt_per_K": {"300 K": 172, "600 K": 231, "900 K": 266}, "gap_of_these_bands_eV": 3.88}, "structure": {"cell": {"a": 5.234, "b": 5.447, "c": 8.751, "beta": 126.93}, "sites": [["Na", "2a", 0, 0.1836, 0], ["Na", "2a", 0.2597, 0.3223, 0.7552], ["Zn", "2a", 0.496, 0.188, 0.5058], ["Si", "2a", 0.7392, 0.3128, 0.2532], ["O", "2a", 0.0711, 0.2092, 0.4471], ["O", "2a", 0.4563, 0.2896, 0.28], ["O", "2a", 0.6291, 0.1584, 0.0613], ["O", "2a", 0.7904, 0.3976, 0.7258]], "relaxed_in": "r²SCAN", "starting_structure": "a measured one from the Crystallography Open Database"}, "ground_state": {"method": "r²SCAN", "program": "dft", "energy_above_hull_meV_per_atom": 0, "magnetic_order": "none"}, "notes_on_the_results": {"notes": ["The holes are so heavy that they may hop rather than move in bands, which the calculation assumes.", "The bands have a gap of 3.88 eV, against a gap of 3.88 eV without spin–orbit coupling.", "Within 0.3 eV of their top, the valence bands have maxima at the zone-boundary point k = (0.5, 0.5, −1) (one valley, in one spin–orbit branch), at the zone-boundary point k = (0, 0.5, 0) (one valley, in one spin–orbit branch), at the zone-boundary point k = (0.5, 0, −1) (one valley, 0.05 eV lower), at the zone-boundary point k = (0.5, 0.5, −1) (one valley, 0.06 eV lower) and further off at other points. Here k is in the reciprocal axes of the conventional cell. Valleys with a barrier of under 15 meV between them count as one. Where the coupling parts the spins, a valley that is named for a point may lie beside it.", "The highest power factor is sought among the dopings of 10¹⁷ to 10²¹ per cm³ that give the coefficient the carriers' own sign, and leave the Fermi level within 0.5 eV of the gap. At 600 and 900 K it is still rising at one of those limits."]}, "run_times": {"this_property": ["r²SCAN+SOC single point with band energies, 3 runs (16 atoms, 54 k-points): from 22 s (bands at 63 k-points) to 34 s (bands at 140 k-points) on 16 vCPUs, summing to 82 s.", "BoltzTraP2, band interpolation and Boltzmann transport (16 atoms, 20 bands, 209 irreducible k-points): 12 s on 4 vCPUs (AMD EPYC).", "BoltzTraP2, band interpolation and search for valleys (16 atoms, 20 bands, 209 irreducible k-points): 5 s on 4 vCPUs (AMD EPYC).", "Together these used 23 vCPU-minutes."]}}